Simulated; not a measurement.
{"formula": "LaP7", "space_group": "P2_1/c", "property": "surface energy and band edges", "of": {"face": "(0 1 1)", "termination": "half a plane of P, with 2 P at 0.18 Å and LaP2 at 0.83 Å beneath it as cut"}, "method": {"name": "r²SCAN on a slab, with HSE06 for the band edges that are marked so", "program": "dft", "known_error": "In our tests on ten faces, ionisation energies were on average 0.4 eV off in HSE06 and 0.8 in r²SCAN, and up to 1.1 and 1.7 too low (MgO), and seven faces' affinities 0.3 and 0.4 eV off on average, and up to 0.9 and 1.2; the surface energy is untested."}, "notes": ["The band edges are the crystal's own, and leave out the face's states in the gap.", "The cut leaves half of one plane on each side, and a face that ends in a whole plane can have very different values.", "The cut breaks 10.0 La–P (3.19 to 3.27 Å) and 8.0 P–P (2.16 to 2.22 Å) bonds per nm², for the two new faces together.", "The slab is bare and stoichiometric. A learned potential (PET-OMat) chose its cut and starting positions, from which r²SCAN relaxed it, with its middle held. A reconstruction may have been missed."], "caution": "Some of these results are doubtful; see the notes after them.", "values": {"surface_energy_J_per_m2": 0.83, "ionisation_energy_eV": 5.47, "electron_affinity_eV": 4.41, "ionisation_energy_hse06_eV": 5.7, "electron_affinity_hse06_eV": 4.27, "gap_at_face_eV": 0.21, "filled_surface_states_above_valence_top_eV": 0.62, "empty_surface_states_below_conduction_bottom_eV": 0.22, "tensile_surface_stress_averaged_over_directions_N_per_m": 1.0, "outer_atoms_move_out_from_slab_middle_A": {"P": -0.44}}, "structure": {"cell": {"a": 7.047, "b": 11.763, "c": 10.342, "beta": 129.55}, "sites": [["La", "4e", 0.1136, 0.1511, 0.2159], ["P", "4e", 0.1629, 0.0113, 0.5089], ["P", "4e", 0.2682, 0.6002, 0.6802], ["P", "4e", 0.2874, 0.7195, 0.2493], ["P", "4e", 0.2966, 0.6613, 0.0493], ["P", "4e", 0.3146, 0.0353, 0.9094], ["P", "4e", 0.3163, 0.189, 0.0286], ["P", "4e", 0.3621, 0.1136, 0.7375]], "relaxed_in": "r²SCAN", "starting_structure": "a calculated one from the Materials Project", "slab": {"atoms": 96, "thickness_A": 19.8, "surface_cell": {"a": 7.05, "b": 14.22, "gamma": 88.1}}}, "ground_state": {"method": "r²SCAN", "program": "dft", "energy_above_hull_meV_per_atom": 0, "magnetic_order": "none"}, "notes_on_the_results": {"notes": ["Relaxing forms new P–P bonds of 2.15 Å in place of severed ones.", "It moves P atoms by up to 1.5 Å, so the values are of a face that has rearranged, and may no longer end as it was cut.", "Another cut of this face gives 0.69 J/m².", "The remaining notes are on the crystal's structure and ground state.", "At its size, the gap in r²SCAN is typically 20 to 40% too narrow, by our tests, and can be under half the real one."]}, "run_times": {"this_property": ["The learned potential PET-OMat, first guess at the structure, which DFT may not use (32 atoms): 9 s on 4 vCPUs (AMD EPYC).", "The learned potential PET-OMat, screening and relaxations of candidate slabs, 4 runs (at most 128 atoms): from 2.6 min (1 face) to 11 min (13 faces) on 16 vCPUs (AMD EPYC), summing to 20 min.", "r²SCAN relaxation in a fixed cell, 8 runs (cell with vacuum): from 29 s (32 atoms, 9 k-points, 7 steps) to 2.1 min (64 atoms, 12 k-points, 8 steps) on 16 vCPUs (AMD EPYC), summing to 10 min.", "r²SCAN single point, 14 runs: from 11 s (32 atoms, 60 k-points) to 48 s (96 atoms, 8 k-points, cell with vacuum) on 16 vCPUs (AMD EPYC), summing to 6.0 min.", "r²SCAN single point (32 atoms, 9 k-points, cell with vacuum): 40 s on 4 vCPUs (AMD EPYC).", "r²SCAN single point with band energies, 5 runs: from 10 s (32 atoms, 24 k-points, bands at 1 k-point) to 1.7 min (96 atoms, 8 k-points, bands at 17 k-points, cell with vacuum) on 16 vCPUs (AMD EPYC), summing to 6.6 min.", "r²SCAN single point with band energies (32 atoms, 12 k-points, bands at 1 k-point): 16 s on 4 vCPUs (AMD EPYC).", "HSE06 single point with band energies (32 atoms, 24 k-points, bands at 3 k-points): 39 s on 32 vCPUs (AMD EPYC).", "HSE06 single point, 2 runs (64 atoms, 6 k-points, cell with vacuum): 67 to 70 min each on 32 vCPUs (AMD EPYC).", "HSE06 single point, 2 runs (cell with vacuum): 13 min (32 atoms, 9 k-points) and 54 min (64 atoms, 6 k-points) on 16 vCPUs (AMD EPYC).", "Together these used 103 vCPU-hours.", "These runs were for 4 cuts of its faces together."]}}